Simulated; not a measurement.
{"formula": "Rh3Sn", "space_group": "I4/mmm", "property": "relaxed structure and formation energy", "method": {"name": "r²SCAN", "program": "dft", "known_error": "On alloys and other crystals with few anions or none in our tests, it missed measured formation enthalpies by 0.05 eV per atom and volumes by 1.5% on average. Its competing phases and elements may have used one too. Put on one zero, their energies agreed within 0.13 meV per atom in nine of ten, but about one magnetic run in fifty ended in another state."}, "notes": ["A learned potential took the relaxation's first steps, and DFT finished it. No distortion of lower symmetry was looked for, except any that an order of spins or orbitals brings, so the crystal may be unstable against one.", "The values with spin–orbit coupling rest on a further run, with no atom moved and the spins started along c. All the others leave it out.", "The hull is built from a list of measured and predicted phases of these elements, in the same method. Most of those were relaxed by a learned potential and then loosely by DFT, which in a few left the potential's cell as it was.", "In our tests the cohesive energies of 22 transition metals missed by 0.4 eV per atom on average, and a compound carries its elements' errors in proportion.", "The states at the Fermi level are averaged over about 0.1 eV.", "A label such as Rh1 counts that element's sites, in the structure's order.", "The formation energy is relative to fcc Rh and grey Sn.", "The relaxed crystal is itself among the listed phases, one from the Materials Project.", "r²SCAN puts grey tin, the reference for Sn, about 0.1 eV per atom too far below white tin, the metal (against the real difference in Mehl et al., arXiv:2010.07168). So a metal's formation energy can be about 0.1 eV too high for each Sn atom, as our fit to measured intermetallics also finds, with a wide scatter. That changes its energy above the hull only where elemental Sn is a competing phase.", "The magnetic orders were compared without spin–orbit coupling, which is strong on Rh, and can change which is lowest."], "caution": "Some of these results are doubtful; see the notes after them.", "structure": {"cell": {"a": 3.996, "c": 7.579}, "sites": [["Rh", "2a", 0, 0, 0], ["Rh", "4d", 0, 0.5, 0.25], ["Sn", "2b", 0, 0, 0.5]], "relaxed_in": "r²SCAN", "before_relaxation": {"source": "a calculated one from the Materials Project", "space_group": "I4/mmm", "cell": {"a": 3.999, "c": 7.598}, "sites": [["Rh", "2a", 0, 0, 0], ["Rh", "4d", 0, 0.5, 0.25], ["Sn", "2b", 0, 0, 0.5]]}}, "values": {"formation_energy_eV_per_atom": -0.268, "energy_above_hull_meV_per_atom": 21, "cohesive_energy_eV_per_atom": 5.16, "band_gap_eV": 0.0, "states_at_fermi_level_per_eV_per_atom": 0.89, "unenhanced_sommerfeld_coefficient_mJ_per_K2_per_mol_of_atoms": 2.09, "density_g_per_cm3": 11.73, "volume_Å3_per_atom": 15.13, "magnetic_order": "ferromagnetic", "kind_of_order_is_decided_in_this_method": true, "net_moment_μB_per_formula_unit": 0.87, "formation_energy_with_spin_orbit_eV_per_atom": -0.266, "band_gap_with_spin_orbit_eV": 0.0, "states_at_fermi_level_with_spin_orbit_per_eV_per_atom": 0.91, "dimensions_of_bonding": 3, "is_polar": false, "nearest_neighbours_Å": {"Rh–Rh": 2.75, "Rh–Sn": 2.75}, "neighbours": {"Rh1": "8 Rh at 2.75 Å and 4 Sn at 2.83 Å [cuboctahedron]", "Rh2": "8 Rh (4 at 2.75 and 4 at 2.83 Å) and 4 Sn at 2.75 Å [cuboctahedron]", "Sn": "12 Rh (8 at 2.75 and 4 at 2.83 Å) [cuboctahedron]"}, "shortest_distances_of_other_pairs_Å": {"Sn–Sn": 4.0}, "lowest_mixture_of_other_formulas": [{"formula": "Rh2Sn", "space_group": "Pnma", "share_of_atoms": 0.75, "formation_energy_eV_per_atom": -0.373, "structure_is_from": "the Materials Project"}, {"formula": "Rh", "share_of_atoms": 0.25}], "energy_above_that_mixture_meV_per_atom": 12}, "notes_on_the_results": {"notes": ["The crystal lies 21 meV per atom above another structure of this formula, one from our own calculations in space group I4/mmm too but with its atoms arranged differently. That structure has a formation energy of −0.289 eV per atom and 15.1 Å³ per atom, and is listed with 8 atoms in its primitive cell. On its own mesh of k-points, that structure's gap is zero in r²SCAN.", "DFT often gives a metal weak moments that the real one lacks, so this one's may not be real."]}, "run_times": {"relaxation_and_ground_state": ["The learned potential PET-MAD, first guess at the structure, which DFT may not use (4 atoms): 9 s on 4 vCPUs (Intel Xeon).", "r²SCAN single point, 10 runs: from 6 s (4 atoms, 147 k-points, spin-polarised) to 22 s (8 atoms, 432 k-points, spin-polarised, light settings) on 4 vCPUs (AMD EPYC), summing to 1.9 min.", "r²SCAN single point, 3 runs (8 atoms, spin-polarised, light settings): from 7 s to 10 s (both of those: 500 k-points) on 16 vCPUs (AMD EPYC), summing to 26 s.", "r²SCAN relaxation (4 atoms, 600 k-points, spin-polarised, 5 steps): 10 s on 4 vCPUs (AMD EPYC).", "r²SCAN relaxation, 2 runs (4 atoms, 3,456 k-points): 8 s (5 steps) and 14 s (spin-polarised, 4 steps) on 16 vCPUs (AMD EPYC).", "r²SCAN single point with band energies (4 atoms, 3,456 k-points, bands at 301 k-points, spin-polarised): 10 s on 16 vCPUs (AMD EPYC).", "r²SCAN single point with density of states (4 atoms, 15×15×15 k-mesh, spin-polarised): 8 s on 16 vCPUs (AMD EPYC).", "r²SCAN+SOC single point with density of states (4 atoms, 15×15×15 k-mesh): 74 s on 16 vCPUs (AMD EPYC).", "Together these used 46 vCPU-minutes."]}}